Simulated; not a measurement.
{"formula": "Pd3Zn", "space_group": "Pmmn", "property": "Bader charges", "method": {"name": "r²SCAN, with Bader's analysis of the density", "program": "our DFT code", "known_error": "In our tests on over 100 crystals, our DFT code's and VASP's mean charges of an element differed by 0.01 e in the median, and by about 0.3 e at most, in perchlorates, where our DFT code's match a calculation with all the electrons."}, "notes": ["A Bader charge is not an oxidation state: in a salt it's usually smaller, and in an alloy it also counts how the atoms share the space.", "Our own script averages the atoms' charges, and gives any maximum of the density on a bond between two like atoms of a non-metal or metalloid to those atoms.", "Electrons between the atoms, as in an electride, count as an atom's unless the density has a maximum there."], "structure": {"origin_choice": 2, "cell": {"a": 4.493, "b": 5.516, "c": 4.702}, "sites": [["Pd", "2a", 0.25, 0.25, 0.1643], ["Pd", "4e", 0.25, 0.5024, 0.6704], ["Zn", "2b", 0.25, 0.75, 0.1696]], "relaxed_in": "r²SCAN", "starting_structure": "a calculated one from the Open Quantum Materials Database"}, "values": {"mean_charges_e": {"Pd": -0.19, "Zn": 0.56}, "mean_basin_volumes_Å3": {"Pd": 15.7, "Zn": 11.2}}, "ground_state": {"method": "r²SCAN", "program": "our DFT code", "energy_above_hull_meV_per_atom": 31, "magnetic_order": "none"}, "notes_on_the_results": {"notes": ["The remaining notes are on the crystal's structure and ground state.", "Another structure of this formula, one from the Materials Project in space group I4/mmm, lies 7 meV per atom below the crystal."]}, "run_times": {"this_property": ["Our DFT code, r²SCAN single point with Bader charges (8 atoms, 784 k-points): 60 s on 4 vCPUs (Intel Xeon)."]}}